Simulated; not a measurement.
{"subject": "A step of wet etching: the Ge–Si bond of Ge(OSiH₃)(SiH₃)₂–SiH₃, attacked in water by H₂O₂, as an oxidant, with 3 further water molecules", "context": "The cluster is a free molecule that stands for one site of SiGe under its native oxide, with no lattice to hold it. The etchant is met in peroxide baths. Clusters and etchants are crossed systematically, so this needn't be a workable etch, and one step's rate isn't a film's etch rate.", "cluster_smiles": "[SiH3][O][Ge:1]([SiH3])([SiH3])[SiH3:2]", "etchant_smiles": "[OH:3][OH:4]", "numbered_atoms": "1 is the centre, 2 leaves it, and 3 or an atom like it attacks, and parts from 4. Protons on N, O, S and halogens are free to move, so the names are of the starting forms.", "total_charge": 0, "method": {"search": "A learned potential (OrbMol-v2), with a correction for the solvent that we fitted to DFT, searched at random for the complexes, intermediates and saddles, with protons passing directly or by way of the other molecules. It kept only paths on which the named etchant breaks the named bond, though a water may bind the centre too, and which leave the cluster's other bonds whole. So an attack by another of the molecules, on another bond or on a capping group may be faster. Most of that search ran on a quicker network that we taught to copy the potential, which then refined the lowest. A further search sought only a 1,2-shift, in which the oxidant's O binds one end of the bond, and the other end moves on to it as the oxidant splits. All structures are closed shells, so no path by way of radicals, or of the solid's own electrons and holes, was searched.", "structures_and_vibrations": "B3LYP-D4 in PySCF, in a C-PCM continuum of water with SMD's radii (but at least 2 Å for metals), then converged the lowest candidates, followed each saddle downhill to both its ends by relaxations in short steps, and gave the vibrations, by differences of its forces. Its basis is def2-SVP on H to F, and def2-TZVP on heavier atoms without the main groups' f functions, with diffuse functions on N, chalcogens and halogens. Every structure, vibration and energy here is from DFT or beyond. ", "energies": "Final energies are single points by PySCF, in the def2-TZVPD basis with density fitting, in SMD's continuum of water at 25 °C, with SMD18's radii for Br and I and at least 2 Å for each metal. Elements past Kr have def2's scalar-relativistic core potentials, and there is no other relativity, no spin–orbit coupling and no counterpoise correction. The second continuum is C-PCM, with 1.2 times the van der Waals radii (1.32 Å for H, and at least 2.4 Å for metals) and no surface tensions. The values in a vacuum are on the same structures. There most ions with two or more negative charges don't bind their last electrons, which only the basis holds in. CCSD(T) is a composite estimate of its basis limit in a vacuum, with ωB97M-V's solvation energy added: Hartree–Fock in quadruple zeta, MP2's correlation extrapolated from triple and quadruple zeta (both by PySCF), and Psi4's DLPNO-CCSD(T) less its local MP2 in triple zeta, with its normal cut-offs, but for a tight one on pairs and looser ones on triples. The bases are jun-cc-pV(n+d)Z for H, B to F and Al to Cl, cc-pwCVnZ for the d block, and aug-cc-pwCVnZ less its highest diffuse shell for the heavier p block, with core potentials from Cu on. The d block's outer cores and the heavier p block's d shells are correlated, and other cores are frozen. On 14 small reactions of ours, the local approximation was 0.014 eV (0.6% of their mean size) from canonical CCSD(T) on average, and at most 0.04 eV (3%), and bound every complex a little too weakly.", "charges_and_bond_orders": "Charges, Wiberg's bond orders (both in intrinsic atomic orbitals) and frontier levels are ωB97M-V's in SMD. Atoms are numbered by their lines in that point's own structure, and angles are in degrees.", "free_energies": "A free energy adds to each method's energy the zero-point and thermal terms of a rigid rotor and harmonic oscillator, with Grimme's free-rotor entropy for soft modes, at 1 mol/L. Each state is the lowest arrangement that was found for it, with no symmetry number or entropy of conformers, so values are for one bond. Changes of conformer and of hydrogen bonds, the moves of protons away from an intermediate's centre or within the reactants' and products' complexes, and a metal's uptake of water are all taken to be fast.", "barriers_and_rates": "The barrier is the largest rise in free energy along the path, from the separate reactants, their complex, or any intermediate that is reached before that rise's top. B3LYP-D4, with estimated thermal terms, judges which minima off the path are so reached. But where such a minimum seemed deep enough to raise the barrier, and its way in lay within about 30 kJ/mol of that top, ωB97M-V at 25 °C settles it for all methods. Every method's barrier is along the path that is lowest by ωB97M-V, which needn't be its own lowest. Rates are Eyring's, with no tunnelling or recrossing. The continuum is that of pure water at 25 °C at every temperature, which is a rough stand-in for a hot or concentrated bath, and its own entropy is counted in the energy. Bringing molecules together costs a gas's entropy here, so a barrier from the separate reactants probably grows too fast with temperature, by roughly 15 kJ/mol in 100 K, and these rates give no reliable activation energy."}, "known_errors": "These calculations missed their check against measurements, in every method. On 31 measured rates of molecules in water, ωB97M-V's barriers are 13 kJ/mol (17%) off on average, which is over a hundredfold in rate. It orders 49 of 53 clearly different pairs of molecules' rates rightly, but its differences are about as far off as the measured ones are large. Against 19 etch rates of Si, Ge and their compounds, each taken as one site's barrier, it's 27 kJ/mol (30%) off, and orders only 16 of 21 clear pairs rightly, so it doesn't predict selectivities. Its 22 activation energies are 30 kJ/mol (51%) too low on average. No molecule tested an oxidation, fluoride's attack on Si, or any bond of Si or Ge but Si–O, and nothing tested HfO₂, ZrO₂, a low-k film or any III–V compound but AlN. For bonds of Ge, ωB97M-V rightly makes SiGe slower than Si in TMAH, but with a barrier 40 kJ/mol (46%) too high. That of Ge in H₂O₂ is 57 (83%) too high, which wrongly makes it slower than Si there, though it really etches far faster. In our oxidations by peroxides, ωB97M-V is on average 14 kJ/mol (about 12% of the barrier) above CCSD(T) at 100 highest saddles whose O–O is over 1.7 Å, by up to 49, but on average level with it at 292 shorter ones. So a barrier with a long O–O is probably too high, and its choice between two mechanisms with unlike O–O lengths is unreliable. The products' complex is the lowest oxidised form that was found, which may lie further steps beyond the last saddle. In our own tests, three new searches in place of the one, with an earlier and less thorough way of following them up, moved 102 barriers by 4 kJ/mol (6%) on average, 13 of them by over 10, and by at most 26. Converging and vibrating the structures again in a triple-zeta basis on every atom moved 21 smaller cases' barriers by 1.2 kJ/mol (1.4%) on average, and by at most 4. The forces leave out the grid's response. Adding it, on a finer grid, moved 34 structures' free energies by 0.3 kJ/mol on average (0.4% of a typical barrier), and by at most 3.", "separate_reactants": {"about": "The zero of every level is the cluster alone at 1 mol/L, and the etchant together with its waters at 1 mol/L, each in the continuum.", "cluster": {"centre": "Ge3", "centre's_charge": 0.31, "centre's_neighbours": [{"atoms": "Ge3–Si6", "group": "SiH₃, which leaves", "length_ang": 2.404, "bond_order": 0.96, "charge": 0.43}, {"atoms": "Ge3–O2", "group": "O(Si)", "length_ang": 1.848, "bond_order": 0.69, "charge": -0.98, "hydrogen_bonds_accepted": 0, "angle_from_the_leaving_atom": 106}, {"atoms": "Ge3–Si4", "group": "SiH₃", "length_ang": 2.397, "bond_order": 0.97, "charge": 0.45, "angle_from_the_leaving_atom": 114}, {"atoms": "Ge3–Si5", "group": "SiH₃", "length_ang": 2.403, "bond_order": 0.96, "charge": 0.43, "angle_from_the_leaving_atom": 114}], "highest_filled_eV": -9.372, "lowest_empty_eV": 0.672}, "etchant_with_its_waters": {"molecules": "H₂O₂ + 3 H₂O", "highest_filled_eV": -10.452}}, "mechanism": "oxidation in several steps", "lowest_path_found": [{"point": "the reactants' complex", "molecules": "GeSi₄H₁₂O + H₂O₂ + 3 H₂O", "free_energy_at_25_C_kJ_per_mol": {"ωB97M-V": 29.7, "PBE0-D3(BJ)": 26.7, "r²SCAN-D4": 26.1, "LC-ωPBE-D3(BJ)": 29.8, "ωB97M-V in C-PCM": 38.3}, "energy_without_thermal_terms_by_ωB97M-V_kJ_per_mol": -33.5, "centre": "Ge3", "centre's_charge": 0.27, "centre's_neighbours": [{"atoms": "Ge3–Si6", "group": "SiH₃, which leaves", "length_ang": 2.403, "bond_order": 0.97, "charge": 0.45}, {"atoms": "Ge3–O2", "group": "O(Si)", "length_ang": 1.88, "bond_order": 0.65, "charge": -0.94, "hydrogen_bonds_accepted": 2, "angle_from_the_leaving_atom": 105}, {"atoms": "Ge3–Si4", "group": "SiH₃", "length_ang": 2.404, "bond_order": 0.96, "charge": 0.44, "angle_from_the_leaving_atom": 113}, {"atoms": "Ge3–Si5", "group": "SiH₃", "length_ang": 2.404, "bond_order": 0.96, "charge": 0.44, "angle_from_the_leaving_atom": 113}]}, {"point": "saddle 1", "what": "Between the two ends of its descents, Si6–O7 forms and H26 moves from O7 to O9.", "unstable_mode_per_cm": "417i", "that_mode_mostly_changes": ["O7–H26", "O9–H26"], "free_energy_at_25_C_kJ_per_mol": {"ωB97M-V": 69.9, "PBE0-D3(BJ)": 64.5, "r²SCAN-D4": 55.7, "LC-ωPBE-D3(BJ)": 74.6, "ωB97M-V in C-PCM": 67.9}, "energy_without_thermal_terms_by_ωB97M-V_kJ_per_mol": 24.3, "note": "By ωB97M-V, with the thermal terms, it lies under a neighbouring minimum, and so is no barrier from that side.", "centre": "Ge3", "centre's_charge": 0.19, "centre's_neighbours": [{"atoms": "Ge3–Si6", "group": "SiH₃(O), which leaves", "length_ang": 2.505, "bond_order": 0.74, "charge": 0.65}, {"atoms": "Ge3–O2", "group": "O(Si)", "length_ang": 1.913, "bond_order": 0.62, "charge": -0.96, "hydrogen_bonds_accepted": 1, "angle_from_the_leaving_atom": 97}, {"atoms": "Ge3–Si4", "group": "SiH₃", "length_ang": 2.418, "bond_order": 0.97, "charge": 0.38, "angle_from_the_leaving_atom": 122}, {"atoms": "Ge3–Si5", "group": "SiH₃", "length_ang": 2.417, "bond_order": 0.97, "charge": 0.38, "angle_from_the_leaving_atom": 122}], "other_changing_bonds": [{"atoms": "Si6–O7", "length_ang": 1.979, "bond_order": 0.32}, {"atoms": "O7–H26", "length_ang": 1.278, "bond_order": 0.36}, {"atoms": "O9–H26", "length_ang": 1.152, "bond_order": 0.48}], "other_imaginary_modes_counted_as_real_per_cm": ["26i"]}, {"point": "intermediate 1", "what": "an intermediate with the bond whole", "molecules": "GeSi₄H₁₃O₃⁻ + H₃O⁺ + 2 H₂O", "free_energy_at_25_C_kJ_per_mol": {"ωB97M-V": 72.7, "PBE0-D3(BJ)": 69.8, "r²SCAN-D4": 64.8, "LC-ωPBE-D3(BJ)": 89.0, "ωB97M-V in C-PCM": 81.5}, "energy_without_thermal_terms_by_ωB97M-V_kJ_per_mol": 11.0, "centre": "Ge3", "centre's_charge": 0.07, "centre's_neighbours": [{"atoms": "Ge3–Si6", "group": "SiH₃(O), which leaves", "length_ang": 2.826, "bond_order": 0.44, "charge": 0.83}, {"atoms": "Ge3–O2", "group": "O(Si)", "length_ang": 1.974, "bond_order": 0.57, "charge": -0.94, "hydrogen_bonds_accepted": 1, "angle_from_the_leaving_atom": 100}, {"atoms": "Ge3–Si4", "group": "SiH₃", "length_ang": 2.438, "bond_order": 0.98, "charge": 0.36, "angle_from_the_leaving_atom": 135}, {"atoms": "Ge3–Si5", "group": "SiH₃", "length_ang": 2.446, "bond_order": 0.98, "charge": 0.34, "angle_from_the_leaving_atom": 120}]}, {"point": "held point 1", "what": "No lower saddle was found for this part, in which Ge3–Si6 breaks. In its place this is the structure relaxed with Ge3–Si6 held apart, from which DFT falls to the bonded side when it's let go.", "force_left_on_that_bond_eV_per_ang": 0.11, "free_energy_at_25_C_kJ_per_mol": {"ωB97M-V": 75.0, "PBE0-D3(BJ)": 82.6, "r²SCAN-D4": 75.6, "LC-ωPBE-D3(BJ)": 102.5, "ωB97M-V in C-PCM": 83.7}, "energy_without_thermal_terms_by_ωB97M-V_kJ_per_mol": 21.2, "centre": "Ge3", "centre's_charge": -0.09, "centre's_neighbours": [{"atoms": "Ge3–Si6", "group": "SiH₃(O), which leaves", "length_ang": 3.906, "bond_order": 0.04, "charge": 0.99}, {"atoms": "Ge3–O2", "group": "O(Si)", "length_ang": 2.018, "bond_order": 0.54, "charge": -0.94, "hydrogen_bonds_accepted": 1, "angle_from_the_leaving_atom": 78}, {"atoms": "Ge3–Si4", "group": "SiH₃", "length_ang": 2.453, "bond_order": 1.01, "charge": 0.34, "angle_from_the_leaving_atom": 97}, {"atoms": "Ge3–Si5", "group": "SiH₃", "length_ang": 2.463, "bond_order": 0.99, "charge": 0.33, "angle_from_the_leaving_atom": 170}]}, {"point": "intermediate 2", "what": "an intermediate with the bond broken and nothing in its place", "molecules": "GeSi₃H₉O⁻ + SiH₄O₂ + H₃O⁺ + 2 H₂O", "free_energy_at_25_C_kJ_per_mol": {"ωB97M-V": 65.7, "PBE0-D3(BJ)": 65.8, "r²SCAN-D4": 56.4, "LC-ωPBE-D3(BJ)": 88.3, "ωB97M-V in C-PCM": 68.4}, "energy_without_thermal_terms_by_ωB97M-V_kJ_per_mol": 4.6, "centre": "Ge3", "centre's_charge": -0.04, "centre's_neighbours": [{"atoms": "Ge3–Si6", "group": "SiH₃(O), which leaves", "length_ang": 4.579, "bond_order": 0, "charge": 1.02}, {"atoms": "Ge3–O2", "group": "O(Si)", "length_ang": 1.983, "bond_order": 0.56, "charge": -0.94, "hydrogen_bonds_accepted": 1, "angle_from_the_leaving_atom": 128}, {"atoms": "Ge3–Si4", "group": "SiH₃", "length_ang": 2.444, "bond_order": 0.99, "charge": 0.34, "angle_from_the_leaving_atom": 87}, {"atoms": "Ge3–Si5", "group": "SiH₃", "length_ang": 2.444, "bond_order": 1.0, "charge": 0.34, "angle_from_the_leaving_atom": 131}]}, {"point": "saddle 2", "what": "Between the two ends of its descents, Ge3–O7 forms, O7–O8 breaks, H28 moves from O10 to O8 and H31 moves from O11 to O10.", "unstable_mode_per_cm": "43i", "that_mode_mostly_changes": ["Ge3–O7"], "free_energy_at_25_C_kJ_per_mol": {"ωB97M-V": 97.0, "PBE0-D3(BJ)": 95.8, "r²SCAN-D4": 82.3, "LC-ωPBE-D3(BJ)": 123.8, "ωB97M-V in C-PCM": 102.7}, "energy_without_thermal_terms_by_ωB97M-V_kJ_per_mol": 33.4, "centre": "Ge3", "centre's_charge": 0.01, "centre's_neighbours": [{"atoms": "Ge3–Si6", "group": "SiH₃(O), which leaves", "length_ang": 3.158, "bond_order": 0.19, "charge": 0.93}, {"atoms": "Ge3–O2", "group": "O(Si)", "length_ang": 1.983, "bond_order": 0.56, "charge": -0.93, "hydrogen_bonds_accepted": 1, "angle_from_the_leaving_atom": 115}, {"atoms": "Ge3–Si4", "group": "SiH₃", "length_ang": 2.446, "bond_order": 0.99, "charge": 0.34, "angle_from_the_leaving_atom": 134}, {"atoms": "Ge3–Si5", "group": "SiH₃", "length_ang": 2.453, "bond_order": 0.98, "charge": 0.32, "angle_from_the_leaving_atom": 109}, {"atoms": "Ge3–O7", "group": "O(O)(Si)", "length_ang": 3.025, "bond_order": 0.05, "charge": -0.53, "hydrogen_bonds_accepted": 1, "angle_from_the_leaving_atom": 32}], "other_changing_bonds": [{"atoms": "O7–O8", "length_ang": 1.486, "bond_order": 0.96}, {"atoms": "O10–H31", "length_ang": 1.56, "bond_order": 0.18}, {"atoms": "O11–H31", "length_ang": 1.024, "bond_order": 0.66}]}, {"point": "the products' complex", "molecules": "GeSi₄H₁₂O₂ + 4 H₂O", "free_energy_at_25_C_kJ_per_mol": {"ωB97M-V": -419.9, "PBE0-D3(BJ)": -401.3, "r²SCAN-D4": -412.7, "LC-ωPBE-D3(BJ)": -412.9, "ωB97M-V in C-PCM": -413.6}, "energy_without_thermal_terms_by_ωB97M-V_kJ_per_mol": -481.6, "centre": "Ge3", "centre's_charge": 0.82, "centre's_neighbours": [{"atoms": "Ge3–Si6", "group": "SiH₃(O), which leaves", "length_ang": 3.185, "bond_order": 0, "charge": 1.0}, {"atoms": "Ge3–O2", "group": "O(Si)", "length_ang": 1.829, "bond_order": 0.7, "charge": -0.96, "hydrogen_bonds_accepted": 1}, {"atoms": "Ge3–Si4", "group": "SiH₃", "length_ang": 2.402, "bond_order": 0.94, "charge": 0.46}, {"atoms": "Ge3–Si5", "group": "SiH₃", "length_ang": 2.415, "bond_order": 0.93, "charge": 0.42}, {"atoms": "Ge3–O7", "group": "O(Si)", "length_ang": 1.831, "bond_order": 0.7, "charge": -0.95, "hydrogen_bonds_accepted": 1}], "imaginary_modes_counted_as_real_per_cm": ["12i"]}], "barrier": {"at_25_C_kJ_per_mol": {"ωB97M-V": 97.0, "PBE0-D3(BJ)": 95.8, "r²SCAN-D4": 82.3, "LC-ωPBE-D3(BJ)": 123.8, "ωB97M-V in C-PCM": 102.7}, "range_over_the_methods_kJ_per_mol": 41.5, "that_range_as_percent_of_ωB97M-V's_barrier": 43, "by_ωB97M-V_it_runs": "from the separate reactants to saddle 2", "its_parts_by_ωB97M-V_kJ_per_mol": {"energy_in_a_vacuum": -10.0, "the_continuum": 43.4, "zero_point_energy": 5.4, "thermal_enthalpy": -4.2, "minus_T_times_entropy": 62.5}, "the_same_rise_by_the_structures'_B3LYP-D4_kJ_per_mol": 95.3}, "rates": [{"celsius": 25, "barrier_by_ωB97M-V_kJ_per_mol": 97.0, "log10_of_the_rate_per_second_with_1_mol_per_L_of_etchant": {"ωB97M-V": -4.2, "PBE0-D3(BJ)": -4.0, "r²SCAN-D4": -1.6, "LC-ωPBE-D3(BJ)": -8.9, "ωB97M-V in C-PCM": -5.2}, "log10_of_the_dilute_rate_constant_from_the_separate_reactants_by_ωB97M-V_L_per_mol_s": -4.2}, {"celsius": 80, "barrier_by_ωB97M-V_kJ_per_mol": 108.5, "log10_of_the_rate_per_second_with_1_mol_per_L_of_etchant": {"ωB97M-V": -3.2, "PBE0-D3(BJ)": -3.0, "r²SCAN-D4": -1.0, "LC-ωPBE-D3(BJ)": -7.2, "ωB97M-V in C-PCM": -4.0}}], "another_path": {"mechanism": "oxidation in several steps", "points": ["the reactants' complex", "saddle 1", "intermediate 1", {"point": "saddle 3", "what": "Between the two ends of its descents, Ge3–O8 forms, Ge3–Si6 breaks, O7–O8 breaks, H26 moves from O9 to O11, H28 moves from O10 to O9 and H31 moves from O11 to O7.", "unstable_mode_per_cm": "126i", "that_mode_mostly_changes": ["Ge3–Si6"], "free_energy_at_25_C_kJ_per_mol": {"ωB97M-V": 105.0, "PBE0-D3(BJ)": 95.2, "r²SCAN-D4": 79.5, "LC-ωPBE-D3(BJ)": 120.2, "ωB97M-V in C-PCM": 105.8}, "energy_without_thermal_terms_by_ωB97M-V_kJ_per_mol": 46.7, "centre": "Ge3", "centre's_charge": 0.14, "centre's_neighbours": [{"atoms": "Ge3–Si6", "group": "SiH₃(O), which leaves", "length_ang": 2.579, "bond_order": 0.61, "charge": 0.76}, {"atoms": "Ge3–O2", "group": "O(Si)", "length_ang": 1.936, "bond_order": 0.58, "charge": -0.94, "hydrogen_bonds_accepted": 1, "angle_from_the_leaving_atom": 124}, {"atoms": "Ge3–Si4", "group": "SiH₃", "length_ang": 2.421, "bond_order": 0.97, "charge": 0.38, "angle_from_the_leaving_atom": 116}, {"atoms": "Ge3–Si5", "group": "SiH₃", "length_ang": 2.424, "bond_order": 0.97, "charge": 0.38, "angle_from_the_leaving_atom": 106}, {"atoms": "Ge3–O8", "group": "O(O)(Si)", "length_ang": 2.894, "bond_order": 0.08, "charge": -0.52, "hydrogen_bonds_accepted": 1, "angle_from_the_leaving_atom": 38}], "other_changing_bonds": [{"atoms": "Si6–O8", "length_ang": 1.787, "bond_order": 0.52}, {"atoms": "O7–O8", "length_ang": 1.494, "bond_order": 0.94}, {"atoms": "O9–H28", "length_ang": 1.503, "bond_order": 0.21}, {"atoms": "O10–H28", "length_ang": 1.038, "bond_order": 0.63}]}, "the products' complex"], "barrier_at_25_C_kJ_per_mol": {"ωB97M-V": 105.0, "PBE0-D3(BJ)": 95.2, "r²SCAN-D4": 79.5, "LC-ωPBE-D3(BJ)": 120.2, "ωB97M-V in C-PCM": 105.8}}, "rival_saddles": [{"between_the_same_states_as": "saddle 2", "point": "saddle 4", "what": "Between the two ends of its descents, Ge3–O7 forms, O7–O8 breaks, H24 moves from O11 to O10 and H29 moves from O10 to O8.", "unstable_mode_per_cm": "45i", "that_mode_mostly_changes": ["Ge3–O7"], "free_energy_at_25_C_kJ_per_mol": {"ωB97M-V": 100.6, "PBE0-D3(BJ)": 98.1, "r²SCAN-D4": 81.7, "LC-ωPBE-D3(BJ)": 127.4, "ωB97M-V in C-PCM": 108.0}, "energy_without_thermal_terms_by_ωB97M-V_kJ_per_mol": 35.7, "centre": "Ge3", "centre's_charge": 0.02, "centre's_neighbours": [{"atoms": "Ge3–Si6", "group": "SiH₃(O), which leaves", "length_ang": 3.082, "bond_order": 0.22, "charge": 0.91}, {"atoms": "Ge3–O2", "group": "O(Si)", "length_ang": 1.983, "bond_order": 0.56, "charge": -0.94, "hydrogen_bonds_accepted": 1, "angle_from_the_leaving_atom": 107}, {"atoms": "Ge3–Si4", "group": "SiH₃", "length_ang": 2.454, "bond_order": 0.98, "charge": 0.33, "angle_from_the_leaving_atom": 113}, {"atoms": "Ge3–Si5", "group": "SiH₃", "length_ang": 2.442, "bond_order": 0.99, "charge": 0.36, "angle_from_the_leaving_atom": 141}, {"atoms": "Ge3–O7", "group": "O(O)(Si)", "length_ang": 2.92, "bond_order": 0.06, "charge": -0.53, "hydrogen_bonds_accepted": 1, "angle_from_the_leaving_atom": 33}], "other_changing_bonds": [{"atoms": "O7–O8", "length_ang": 1.496, "bond_order": 0.95}, {"atoms": "O10–H24", "length_ang": 1.553, "bond_order": 0.18}, {"atoms": "O11–H24", "length_ang": 1.026, "bond_order": 0.65}]}], "net_reaction": {"about": "That bond's reaction with the neutral reagent, between separate molecules in the continuum with no explicit water, each at 1 mol/L but for water, which is pure. The path's own products may differ from these, as by taking up water. Against eight measured equilibria, ωB97M-V's net reactions are 28 kJ/mol (109%) too favourable for the four in which HF replaces a borate's OH, and 6 (47%) off on average for the rest.", "smiles": "OO + [SiH3][O][Ge]([SiH3])([SiH3])[SiH3] >> O + [SiH3][O][Ge]([SiH3])([SiH3])[O][SiH3]", "free_energy_at_25_C_kJ_per_mol": {"ωB97M-V": -439.0, "PBE0-D3(BJ)": -415.9, "r²SCAN-D4": -428.9, "LC-ωPBE-D3(BJ)": -431.2, "CCSD(T)": -445.0, "ωB97M-V in C-PCM": -438.9}, "energy_without_thermal_terms_by_ωB97M-V_kJ_per_mol": -455.2}, "other_saddles_or_held_points": {"about": "These are the structures' own B3LYP-D4 energies, with no thermal terms, above the reactants' complex. None is on the paths above.", "list": [{"between": ["intermediate 2", "an intermediate with the bond broken and nothing in its place"], "is_a_saddle": true, "energy_kJ_per_mol": 39.9, "changing_bonds_ang": ["O–H 1.21", "O–H 1.20"]}, {"between": ["intermediate 1", "an intermediate with the bond whole"], "is_a_saddle": true, "energy_kJ_per_mol": 57.9, "changing_bonds_ang": ["O–H 1.23", "O–H 1.18"]}, {"between": ["the reactants' complex", "the products' complex"], "is_a_saddle": true, "energy_kJ_per_mol": 75.5, "changing_bonds_ang": ["Ge–Si 2.53", "Ge–O 2.60", "O–O 1.63", "O–H 1.02", "O–H 1.02"]}, {"between": ["the products' complex", "an adduct"], "is_a_saddle": true, "energy_kJ_per_mol": 112.5, "changing_bonds_ang": ["Ge–Si 2.49", "Ge–O 2.04", "Si–O 2.53", "O–O 1.67"]}]}, "starts_in_the_search": 15157, "series": ["Ge–SiH₃, with SiH₃ or OSiH₃ on the centre, in which what changes is the number of OSiH₃ groups on the centre", "Ge(OSiH₃)(SiH₃)₂–SiH₃ with each etchant"], "structures_ang": {"the separate cluster": ["Si 0.336 2.557 1.020", "O -0.371 1.078 1.018", "Ge -0.177 -0.430 -0.033", "Si -1.514 -2.044 1.130", "Si -1.039 0.169 -2.195", "Si 2.171 -0.946 -0.047", "H 1.813 2.440 1.153", "H 0.043 3.295 -0.238", "H -0.200 3.324 2.171", "H -2.918 -1.567 1.206", "H -0.985 -2.236 2.505", "H -1.470 -3.336 0.399", "H -0.219 1.256 -2.787", "H -0.996 -1.019 -3.085", "H -2.444 0.635 -2.061", "H 2.930 0.129 -0.736", "H 2.665 -1.077 1.348", "H 2.375 -2.229 -0.767"], "the reactants' complex": ["Si -1.008 -0.164 2.171", "O -0.143 0.040 0.768", "Ge 1.363 1.125 0.476", "Si 3.041 0.237 1.951", "Si 0.619 3.353 0.985", "Si 1.908 0.822 -1.845", "O -1.127 -1.428 -3.043", "O -1.533 -2.560 -2.245", "O -3.751 -1.620 -0.803", "O 0.316 -2.506 -0.329", "O -2.002 0.491 -1.348", "H -0.123 -0.679 3.245", "H -2.086 -1.138 1.885", "H -1.589 1.131 2.603", "H 3.126 -1.232 1.752", "H 4.343 0.865 1.616", "H 2.700 0.527 3.366", "H 0.375 3.501 2.442", "H -0.636 3.627 0.241", "H 1.673 4.308 0.560", "H 3.123 1.634 -2.109", "H 2.193 -0.608 -2.119", "H 0.796 1.292 -2.705", "H -1.426 -0.653 -2.487", "H -0.811 -2.609 -1.551", "H -3.636 -1.874 0.125", "H -3.026 -2.083 -1.281", "H 0.197 -1.603 0.040", "H 1.222 -2.518 -0.672", "H -1.346 0.396 -0.626", "H -2.752 -0.076 -1.061"], "saddle 1": ["Si 3.229 -0.744 -0.576", "O 1.704 -0.439 -0.052", "Ge 0.550 -1.516 1.028", "Si 0.692 -3.685 -0.033", "Si 1.800 -1.680 3.090", "Si -1.502 -0.093 0.832", "O -2.912 1.199 0.324", "O -3.434 1.932 1.459", "O -1.704 2.815 -1.025", "O -2.514 2.595 -3.531", "O 0.826 2.046 -0.870", "H 4.149 -1.000 0.565", "H 3.262 -1.935 -1.467", "H 3.711 0.440 -1.332", "H -0.225 -4.623 0.673", "H 0.261 -3.613 -1.456", "H 2.054 -4.289 -0.008", "H 0.967 -2.365 4.118", "H 3.077 -2.437 2.975", "H 2.131 -0.322 3.606", "H -1.413 -0.202 -0.651", "H -0.844 0.999 1.593", "H -2.468 -0.938 1.570", "H -2.143 3.276 -4.116", "H -4.377 1.694 1.432", "H -2.322 2.075 -0.395", "H -0.740 2.527 -0.973", "H 1.322 2.655 -0.301", "H -2.238 1.753 -3.928", "H -1.986 2.734 -1.986", "H 1.088 1.142 -0.563"], "intermediate 1": ["Si 2.971 0.154 -0.733", "O 1.346 0.117 -0.482", "Ge 0.164 -1.428 -0.148", "Si -0.082 -2.101 -2.478", "Si 1.791 -3.126 0.523", "Si -1.557 -0.297 1.788", "O -2.570 0.363 3.079", "O -2.424 1.812 3.119", "O -2.125 1.358 -2.161", "O -0.032 2.177 -0.862", "O -0.803 3.316 1.325", "H 3.348 -0.577 -1.970", "H 3.387 1.574 -0.862", "H 3.692 -0.466 0.409", "H -0.923 -1.130 -3.245", "H 1.189 -2.228 -3.251", "H -0.782 -3.416 -2.581", "H 1.063 -4.429 0.573", "H 2.977 -3.337 -0.361", "H 2.332 -2.894 1.895", "H -1.990 -1.681 2.079", "H -2.135 0.403 0.623", "H -0.231 0.181 2.246", "H -0.861 1.866 -1.363", "H -1.999 1.952 3.985", "H -1.845 0.634 -2.748", "H -2.731 0.938 -1.529", "H 0.556 1.330 -0.677", "H -0.330 2.591 0.022", "H -1.356 2.764 1.920", "H -0.041 3.582 1.864"], "held point 1": ["Si -0.585 -2.241 1.896", "O 0.024 -1.235 0.745", "Ge 0.059 -1.744 -1.207", "Si 1.611 0.017 -1.924", "Si 1.937 -3.317 -0.954", "Si -3.150 0.476 -1.024", "O -4.203 1.774 -0.687", "O -3.461 2.797 0.031", "O -0.569 2.962 0.056", "O 0.469 1.084 1.497", "O 3.055 1.382 1.502", "H -1.900 -2.797 1.479", "H 0.335 -3.383 2.144", "H -0.754 -1.473 3.154", "H 2.009 -0.268 -3.337", "H 0.999 1.382 -1.954", "H 2.897 0.188 -1.173", "H 3.019 -2.883 -0.016", "H 1.522 -4.671 -0.470", "H 2.604 -3.566 -2.271", "H -2.034 0.973 -1.853", "H -2.665 -0.086 0.252", "H -4.040 -0.446 -1.760", "H 1.472 1.231 1.496", "H -3.844 2.742 0.927", "H -0.300 2.835 -0.869", "H -1.547 2.946 0.042", "H 0.269 0.104 1.133", "H 0.038 1.792 0.904", "H 3.343 2.302 1.615", "H 3.388 1.122 0.626"], "intermediate 2": ["Si 2.144 -1.047 2.593", "O 0.928 -0.544 1.609", "Ge 0.554 -1.002 -0.283", "Si 2.320 0.366 -1.272", "Si 1.763 -3.119 -0.468", "Si -2.358 1.085 -3.134", "O -2.234 1.228 -1.445", "O -2.503 -0.076 -0.866", "O -3.075 0.413 1.831", "O -0.671 1.281 2.224", "O -0.568 2.794 0.145", "H 3.475 -0.667 2.050", "H 1.963 -0.408 3.923", "H 2.116 -2.524 2.756", "H 2.321 0.205 -2.758", "H 2.068 1.822 -1.026", "H 3.729 0.134 -0.828", "H 3.188 -3.151 -0.020", "H 1.088 -4.249 0.238", "H 1.772 -3.482 -1.918", "H -2.087 2.468 -3.581", "H -1.345 0.127 -3.625", "H -3.722 0.637 -3.487", "H -0.588 1.932 1.437", "H -1.564 -0.435 -0.686", "H -3.294 -0.428 2.263", "H -3.010 0.204 0.871", "H -0.001 0.501 2.013", "H -1.616 0.902 2.151", "H 0.326 2.773 -0.235", "H -1.118 2.261 -0.473"], "saddle 2": ["Si 2.044 -1.236 2.042", "O 1.035 -0.401 1.049", "Ge 0.420 -0.886 -0.773", "Si 2.405 -0.055 -1.935", "Si 1.053 -3.255 -0.860", "Si -2.686 -0.618 -1.274", "O -2.089 0.771 -0.443", "O -3.199 1.577 0.128", "O -0.211 2.769 -0.867", "O -1.899 2.081 2.538", "O 0.463 1.993 1.506", "H 1.528 -2.610 2.278", "H 3.410 -1.348 1.470", "H 2.122 -0.515 3.339", "H 3.732 -0.416 -1.348", "H 2.433 -0.519 -3.356", "H 2.398 1.441 -2.005", "H 0.141 -4.129 -0.062", "H 0.881 -3.681 -2.283", "H 2.439 -3.659 -0.472", "H -4.129 -0.282 -1.411", "H -2.154 -0.776 -2.643", "H -2.596 -1.863 -0.482", "H 0.712 0.985 1.345", "H -3.197 2.362 -0.452", "H 0.491 2.603 -1.517", "H -0.838 2.018 -0.962", "H -2.462 1.916 1.746", "H -2.091 1.350 3.148", "H 0.286 2.377 0.577", "H -0.445 2.009 1.978"], "the products' complex": ["Si 1.734 -0.954 2.283", "O 1.540 -0.322 0.770", "Ge 1.132 -0.993 -0.882", "Si 2.304 0.391 -2.458", "Si 1.309 -3.400 -0.819", "Si -1.995 -1.173 -0.304", "O -0.640 -0.555 -1.025", "O -3.161 2.656 0.156", "O -0.943 2.241 -1.481", "O -1.576 1.913 2.286", "O 0.682 2.380 0.794", "H 0.636 -0.481 3.160", "H 1.706 -2.438 2.216", "H 3.035 -0.507 2.836", "H 2.199 1.803 -2.025", "H 3.720 -0.047 -2.472", "H 1.693 0.202 -3.795", "H 0.314 -3.938 0.138", "H 1.032 -3.900 -2.187", "H 2.685 -3.761 -0.402", "H -3.142 -0.325 -0.702", "H -2.222 -2.570 -0.750", "H -1.846 -1.163 1.173", "H -0.718 2.068 1.813", "H -3.810 1.961 -0.033", "H -0.876 1.264 -1.453", "H -1.778 2.433 -0.993", "H -2.685 2.346 0.966", "H -1.594 0.958 2.455", "H 1.078 1.484 0.787", "H 0.186 2.425 -0.057"], "saddle 3": ["Si 1.849 -2.396 1.517", "O 0.844 -1.292 0.818", "Ge 0.239 -1.111 -1.013", "Si -1.021 -3.162 -1.275", "Si 2.308 -1.416 -2.238", "Si -0.862 1.021 -1.957", "O -2.584 2.117 -0.098", "O -1.652 0.979 -0.355", "O 0.664 2.590 2.562", "O -0.571 0.460 1.953", "O -0.952 4.078 1.012", "H 3.245 -2.209 1.046", "H 1.795 -2.201 2.987", "H 1.421 -3.778 1.179", "H -1.925 -3.339 -0.104", "H -0.193 -4.394 -1.391", "H -1.869 -3.076 -2.497", "H 2.050 -1.400 -3.703", "H 3.276 -0.328 -1.930", "H 2.967 -2.711 -1.913", "H 0.366 1.865 -1.931", "H -1.938 1.923 -2.500", "H -0.735 0.135 -3.187", "H -3.307 1.661 0.367", "H -1.046 0.716 1.094", "H 0.096 3.236 2.058", "H 0.572 2.831 3.497", "H -0.031 1.295 2.250", "H 0.081 -0.269 1.625", "H -1.484 4.757 1.454", "H -1.602 3.419 0.676"], "saddle 4": ["Si 1.089 -1.037 2.319", "O 1.105 -0.237 0.884", "Ge 0.509 -0.969 -0.860", "Si 1.487 -3.213 -0.701", "Si 2.374 -0.040 -2.135", "Si -2.572 -1.009 -0.830", "O -1.945 0.512 -0.303", "O -2.993 1.338 0.374", "O -0.427 2.576 -1.381", "O -1.364 2.473 2.318", "O 0.765 2.254 0.890", "H 2.156 -2.072 2.359", "H 1.319 -0.053 3.407", "H -0.215 -1.714 2.545", "H 1.260 -3.890 -2.015", "H 2.952 -3.320 -0.422", "H 0.816 -4.072 0.322", "H 2.170 1.398 -2.493", "H 3.694 -0.102 -1.438", "H 2.538 -0.758 -3.436", "H -2.237 -2.147 0.054", "H -4.035 -0.769 -0.677", "H -2.359 -1.319 -2.260", "H -0.036 2.379 1.519", "H -3.197 2.001 -0.312", "H 0.143 2.379 -2.141", "H -0.968 1.767 -1.242", "H -1.350 1.893 3.096", "H -2.021 2.071 1.702", "H 0.951 1.223 0.895", "H 0.391 2.455 -0.038"]}, "run_times": ["search by a learned potential (OrbMol-v2) plus a model of solvation, 3 runs (31 atoms): 463 to 628 s each on 32 vCPUs (AMD EPYC, Intel Xeon).", "convergence of saddles, with the descents to their ends, by B3LYP-D4 in C-PCM water, in PySCF, 14 runs (31 atoms): 485 to 3,466 s each on 16 vCPUs (AMD EPYC, Intel Xeon).", "relaxation of the lowest candidates by B3LYP-D4 in C-PCM water, in PySCF, 4 runs (31 atoms): 617 to 870 s each on 16 vCPUs (AMD EPYC, Intel Xeon).", "vibrations by B3LYP-D4 in C-PCM water, in PySCF, 9 runs (31 atoms): 624 to 1,142 s each on 32 vCPUs (AMD EPYC, Intel Xeon).", "def2-TZVPD single points in PySCF, in four functionals in SMD water, and in ωB97M-V also in C-PCM and a vacuum, 11 runs (31 atoms): 595 to 1,076 s each on 8 vCPUs (AMD EPYC, Intel Xeon).", "search by a learned potential (OrbMol-v2) plus a model of solvation, 4 runs (13 to 19 atoms): 31 to 229 s each on 16 vCPUs (AMD EPYC).", "relaxation of the lowest candidates by B3LYP-D4 in C-PCM water, in PySCF, 2 runs (18 to 19 atoms): 111 to 335 s each on 8 vCPUs (AMD EPYC).", "vibrations by B3LYP-D4 in C-PCM water, in PySCF, 2 runs (18 to 19 atoms): 286 to 333 s each on 16 vCPUs (AMD EPYC).", "relaxation of the lowest candidates by B3LYP-D4 in C-PCM water, in PySCF, 3 runs (3 to 13 atoms): 17 to 130 s each on 4 vCPUs (AMD EPYC).", "vibrations by B3LYP-D4 in C-PCM water, in PySCF, 3 runs (3 to 13 atoms): 7 to 184 s each on 4 vCPUs (AMD EPYC, Intel Xeon).", "search by a learned potential (OrbMol-v2) plus a model of solvation, 2 runs (3 to 4 atoms): 10 to 60 s each on 4 vCPUs (AMD EPYC).", "def2-TZVPD single points in PySCF, in four functionals in SMD water, and in ωB97M-V also in C-PCM and a vacuum, 5 runs (3 to 19 atoms): 18 to 340 s each on 4 vCPUs (AMD EPYC, Intel Xeon)."]}